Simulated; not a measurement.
{"formula": "Hf4CN3", "space_group": "Pm-3m", "property": "surface energy and work function", "of": {"face": "(2 1 0)", "terminations": ["Hf2N2, with Hf2CN at 1.02 Å beneath it as cut", "Hf2CN, with Hf2N2 at 1.02 Å beneath it as cut"]}, "method": {"name": "r²SCAN on a slab", "program": "dft", "known_error": "In our r²SCAN tests, work functions were 0.2 eV too low on average and up to 0.7 (37 faces of 16 crystals), and five elements' mean surface energies within 21% of measurement; compounds' are untested."}, "notes": ["The surface stress is rough: in our test on one face of a metal, it went from 0.8 to 1.9 N/m with the mesh and the thickness.", "The cut breaks 43.1 Hf–Hf (3.22 Å), 19.4 Hf–N (2.28 Å) and 6.5 Hf–C (2.28 Å) bonds per nm², for the two new faces together.", "The slab's two sides differ, so its energy and stress are their means, and any pair of numbers is in the order of the terminations.", "The slab is bare and stoichiometric. A learned potential (PET-OMat) chose its cut and starting positions, from which r²SCAN relaxed it, with its middle held. A reconstruction may have been missed, and no other thickness was tried.", "The values leave out spin–orbit coupling."], "structure": {"cell": {"a": 4.554}, "sites": [["Hf", "1a", 0, 0, 0], ["Hf", "3c", 0, 0.5, 0.5], ["C", "1b", 0.5, 0.5, 0.5], ["N", "3d", 0.5, 0, 0]], "relaxed_in": "r²SCAN", "starting_structure": "a calculated one from the Alexandria database", "slab": {"atoms": 40, "thickness_A": 10.2, "surface_cell": {"a": 4.55, "b": 10.18, "gamma": 90.0}}}, "values": {"mean_surface_energy_J_per_m2": 2.53, "work_function_eV": [2.58, 2.84], "mean_tensile_surface_stress_averaged_over_directions_N_per_m": 2.3, "outer_atoms_move_out_from_slab_middle_A": [{"Hf": -0.15, "N": -0.06}, {"Hf": -0.13, "C": 0.02, "N": -0.04}]}, "ground_state": {"method": "r²SCAN", "program": "dft", "energy_above_hull_meV_per_atom": 13, "magnetic_order": "none"}, "notes_on_the_results": {"notes": ["Another cut of this face gives 2.6 J/m², as the mean of its two sides."]}, "run_times": {"this_property": ["The learned potential PET-OMat, first guess at the structure, which DFT may not use (8 atoms): 11 s on 4 vCPUs (AMD EPYC).", "The learned potential PET-OMat, screening and relaxations of candidate slabs, 3 runs (at most 112 atoms): from 20 s (1 face) to 74 s (7 faces) on 16 vCPUs, summing to 2.0 min.", "r²SCAN relaxation in a fixed cell, 4 runs (cell with vacuum): from 27 s (24 atoms, 64 k-points, 7 steps) to 2.0 min (40 atoms, 32 k-points, 6 steps) on 16 vCPUs (AMD EPYC), summing to 5.0 min.", "r²SCAN single point, 4 runs (cell with vacuum): from 28 s (24 atoms, 144 k-points) to 1.8 min (40 atoms, 72 k-points) on 16 vCPUs (AMD EPYC), summing to 4.7 min.", "r²SCAN single point, 3 runs (8 atoms): from 22 s (2,160 k-points) to 75 s (2,304 k-points) on 4 vCPUs (AMD EPYC), summing to 2.9 min.", "Together these used 3.3 vCPU-hours.", "These runs were for 4 cuts of its faces together."]}}